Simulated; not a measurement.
{"formula": "C13H11ClO3", "space_group": "P2_1", "property": "relaxed structure and formation energy", "method": {"name": "r²SCAN+rVV10", "program": "dft", "known_error": "On molecular and organic crystals with hydrogen in our tests, none with a Hubbard U, it put 14 formation energies 0.1 eV per atom below their measured enthalpies, and made volumes 5% too small, on average. Its competing phases and elements may have used any of our builds. Put on one zero, their energies agreed within 0.13 meV per atom in nine of ten, but about one magnetic run in fifty ended in another state."}, "notes": ["The hull is built from a list of measured and predicted phases of these elements, in the same method. Most of those were relaxed by a learned potential and then loosely by DFT, which in a few left the potential's cell as it was.", "The formation energy leaves out zero-point energy, which matters with so much hydrogen.", "The cohesive energy is relative to free atoms, and not to free molecules.", "An organic compound can lie far above the hull and still keep, since its bonds change only over high barriers.", "The groups are judged by their atoms' distances, and leave out bonds to metals.", "A label such as C1 counts that element's sites, in the structure's order.", "The formation energy is relative to graphite, H₂ molecules, O₂ molecules and Cl₂ molecules.", "Our list of phases has no other structure of this formula, so none was compared.", "In a crystal of molecules, the gap in r²SCAN+rVV10 was typically 35 to 45% narrower than by G₀W₀ in our tests."], "structure": {"cell": {"a": 5.863, "b": 5.088, "c": 18.035, "beta": 94.36}, "sites": [["C", "2a", 0.0014, 0, 0.3207], ["C", "2a", 0.0147, 0.6554, 0.1294], ["C", "2a", 0.0588, 0.3449, 0.2323], ["C", "2a", 0.0878, 0.8566, 0.0852], ["C", "2a", 0.0909, 0.878, 0.3944], ["C", "2a", 0.1463, 0.2095, 0.2928], ["C", "2a", 0.1541, 0.5531, 0.1897], ["C", "2a", 0.2732, 0.1992, 0.4657], ["C", "2a", 0.3066, 0.9577, 0.1009], ["C", "2a", 0.3744, 0.6608, 0.2033], ["C", "2a", 0.3808, 0.2468, 0.3318], ["C", "2a", 0.4164, 0.098, 0.4048], ["C", "2a", 0.45, 0.8611, 0.1593], ["H", "2a", 0.0222, 0.4332, 0.9607], ["H", "2a", 0.0013, 0.6953, 0.4054], ["H", "2a", 0.1135, 0.7863, 0.7879], ["H", "2a", 0.1551, 0.0739, 0.8829], ["H", "2a", 0.2469, 0.4109, 0.4641], ["H", "2a", 0.3463, 0.1404, 0.5209], ["H", "2a", 0.415, 0.4542, 0.3434], ["H", "2a", 0.3809, 0.4424, 0.8285], ["H", "2a", 0.4021, 0.5834, 0.5776], ["H", "2a", 0.491, 0.593, 0.2483], ["H", "2a", 0.5094, 0.1775, 0.2953], ["O", "2a", 0.0566, 0.0679, 0.4508], ["O", "2a", 0.182, 0.4258, 0.7089], ["O", "2a", 0.3273, 0.834, 0.3958], ["Cl", "2a", 0.4047, 0.2105, 0.0473]], "relaxed_in": "r²SCAN+rVV10", "before_relaxation": {"source": "a measured one from the Crystallography Open Database", "space_group": "P2_1", "cell": {"a": 5.946, "b": 5.18, "c": 18.246, "beta": 94.74}, "sites": [["C", "2a", 0.0061, 0, 0.3196], ["C", "2a", 0.0202, 0.6417, 0.1293], ["C", "2a", 0.0647, 0.3364, 0.2321], ["C", "2a", 0.0921, 0.8384, 0.0854], ["C", "2a", 0.0923, 0.881, 0.3931], ["C", "2a", 0.1504, 0.208, 0.2918], ["C", "2a", 0.1577, 0.5436, 0.1893], ["C", "2a", 0.27, 0.1967, 0.464], ["C", "2a", 0.3065, 0.9393, 0.101], ["C", "2a", 0.375, 0.6515, 0.2025], ["C", "2a", 0.3821, 0.2437, 0.332], ["C", "2a", 0.4136, 0.098, 0.4048], ["C", "2a", 0.448, 0.8462, 0.159], ["H", "2a", 0.0019, 0.4015, 0.9538], ["H", "2a", 0.0121, 0.7199, 0.4018], ["H", "2a", 0.0797, 0.7844, 0.7852], ["H", "2a", 0.1231, 0.0725, 0.8813], ["H", "2a", 0.2505, 0.3823, 0.4605], ["H", "2a", 0.3376, 0.1536, 0.5126], ["H", "2a", 0.4069, 0.4262, 0.3414], ["H", "2a", 0.4081, 0.415, 0.8314], ["H", "2a", 0.4267, 0.595, 0.577], ["H", "2a", 0.4709, 0.5897, 0.2414], ["H", "2a", 0.4954, 0.1856, 0.3004], ["O", "2a", 0.0572, 0.0646, 0.4486], ["O", "2a", 0.1729, 0.4259, 0.7104], ["O", "2a", 0.3272, 0.8376, 0.3953], ["Cl", "2a", 0.4022, 0.1873, 0.0471]]}}, "values": {"formation_energy_eV_per_atom": -0.185, "energy_above_hull_meV_per_atom": 268, "cohesive_energy_eV_per_atom": 5.03, "band_gap_eV": 2.41, "gap_is_direct": false, "least_direct_gap_eV": 2.56, "density_g_per_cm3": 1.55, "volume_Å3_per_atom": 9.58, "magnetic_order": "none", "covalent_groups_of_non_metals_per_formula_unit": {"C13H11ClO3": 1}, "dimensions_of_bonding": 0, "is_polar": true, "nearest_neighbours_Å": {"C–H": 1.08, "C–O": 1.22, "C–C": 1.36, "C–Cl": 1.73}, "neighbours": {"C1": "1 O at 1.22 Å and 2 C at 1.48 and 1.52 Å", "C2, C3, C4, C10 and C13": "1 H at 1.08 to 1.09 Å and 2 C at 1.36 to 1.45 Å (C–C–C 119 to 131°)", "C5": "1 H at 1.09 Å, 2 O at 1.40 and 1.43 Å and 1 C at 1.52 Å", "C6": "3 C (1 at 1.36, 1 at 1.48 and 1 at 1.51 Å)", "C7": "3 C (2 at 1.41 and 1 at 1.45 Å)", "C8": "2 H at 1.09 Å (110° apart), 1 O at 1.44 Å and 1 C at 1.52 Å (O–C–C 104°)", "C9": "2 C at 1.39 Å (121° apart) and 1 Cl at 1.73 Å", "C11": "2 H at 1.09 and 1.10 Å (108° apart) and 2 C at 1.51 and 1.52 Å (C–C–C 114°)", "C12": "1 H at 1.09 Å, 1 O at 1.45 Å and 2 C at 1.52 Å", "H1, H2, H3, H4, H5, H6, H7, H8, H9, H10 and H11": "1 C at 1.08 to 1.10 Å", "O1 and O3": "2 C at 1.40 to 1.45 Å (102 to 106° apart)", "O2": "1 C at 1.22 Å", "Cl": "1 C at 1.73 Å"}, "lowest_mixture_of_other_formulas": [{"formula": "C", "share_of_atoms": 0.429}, {"formula": "(H3O)Cl·2H2O", "space_group": "Cc", "share_of_atoms": 0.393, "formation_energy_eV_per_atom": -1.036, "structure_is_from": "the Materials Project"}, {"formula": "CH4", "space_group": "I-43m", "share_of_atoms": 0.179, "formation_energy_eV_per_atom": -0.258, "structure_is_from": "the Materials Project"}], "energy_above_that_mixture_meV_per_atom": 268}, "measured": ["Measured at 110 K: a = 5.946 Å, b = 5.180 Å, c = 18.246 Å and β = 94.74° (Hughes et al., Green Chemistry, 2018; COD 7230744). The relaxed volume is 4.2% smaller. In the measured cell, the relaxed fractional coordinates put every atom but H within 0.09 Å of its measured place, and every H within 0.21 Å. A measured place of H is often rough, above all where it was found with X-rays, which hardly see H and put it too near the atom that it is bonded to."], "notes_on_the_results": {"notes": ["DFT reaches this structure both by itself and after a learned potential has taken the relaxation's first steps. No distortion of lower symmetry was looked for, except any that an order of spins or orbitals brings, so the crystal may be unstable against one.", "The strongest bonds, judged by their lengths, form separate C₁₃H₁₁O₃Cl groups, and the shortest contact between those is H–O at 2.22 Å. Between atoms other than H it is C–O at 3.10 Å.", "No moments survive from a start with parallel spins.", "The band gap is indirect, from the zone-boundary point k = (0.5, 0, 0) to the zone-boundary point k = (0.5, 0.5, 0). The least direct gap lies at a point near k = (0.47, 0.42, −0.02). Here k is in the reciprocal axes of the conventional cell."]}, "run_times": {"relaxation_and_ground_state": ["The learned potential PET-MAD, first guess at the structure, which DFT may not use (56 atoms): 22 s on 4 vCPUs (Intel Xeon).", "r²SCAN+rVV10 single point, 2 runs (56 atoms, 18 k-points, spin-polarised): 15 to 17 s each on 16 vCPUs (AMD EPYC).", "r²SCAN+rVV10 relaxation, 3 runs (56 atoms): from 23 s (12 k-points, 10 steps) to 38 s (18 k-points, 14 steps) on 16 vCPUs (AMD EPYC), summing to 86 s.", "r²SCAN+rVV10 single point with band energies, 3 runs (56 atoms, 18 k-points): from 18 s (bands at 23 k-points) to 27 s (bands at 54 k-points) on 16 vCPUs (AMD EPYC), summing to 68 s.", "Together these used 51 vCPU-minutes."]}}